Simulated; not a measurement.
{"subject": "A step of wet etching: the Si–O bond of Si(OH)₃–OSi(OH)₃, attacked in water by HF, with no further water molecules", "context": "The cluster is a free molecule that stands for one site of SiO₂, with no lattice to hold it. The etchant is met in dilute HF. Clusters and etchants are crossed systematically, so this needn't be a workable etch, and one step's rate isn't a film's etch rate.", "cluster_smiles": "O[Si](O)(O)[O:2][Si:1](O)(O)O", "etchant_smiles": "[FH:3]", "numbered_atoms": "1 is the centre, 2 leaves it, and 3 or an atom like it attacks. Protons on N, O, S and halogens are free to move, so the names are of the starting forms.", "total_charge": 0, "method": {"search": "A learned potential (OrbMol-v2), with a correction for the solvent that we fitted to DFT, searched at random for the complexes, intermediates and saddles, with protons passing directly or by way of the other molecules. It kept only paths on which the named etchant breaks the named bond, though a water may bind the centre too, and which leave the cluster's other bonds whole. So an attack by another of the molecules, on another bond or on a capping group may be faster. Most of that search ran on a quicker network that we taught to copy the potential, which then refined the lowest. All structures are closed shells, so no path by way of radicals, or of the solid's own electrons and holes, was searched.", "structures_and_vibrations": "B3LYP-D4 in PySCF, in a C-PCM continuum of water with SMD's radii (but at least 2 Å for metals), then converged the lowest candidates, followed each saddle downhill to both its ends by relaxations in short steps, and gave the vibrations, by differences of its forces. Its basis is def2-SVP on H to F, and def2-TZVP on heavier atoms without the main groups' f functions, with diffuse functions on N, chalcogens and halogens. Every structure, vibration and energy here is from DFT or beyond. ", "energies": "Final energies are single points by PySCF, in the def2-TZVPD basis with density fitting, in SMD's continuum of water at 25 °C, with SMD18's radii for Br and I and at least 2 Å for each metal. Elements past Kr have def2's scalar-relativistic core potentials, and there is no other relativity, no spin–orbit coupling and no counterpoise correction. The second continuum is C-PCM, with 1.2 times the van der Waals radii (1.32 Å for H, and at least 2.4 Å for metals) and no surface tensions. The values in a vacuum are on the same structures. There most ions with two or more negative charges don't bind their last electrons, which only the basis holds in. CCSD(T) is a composite estimate of its basis limit in a vacuum, with ωB97M-V's solvation energy added: Hartree–Fock in quadruple zeta, MP2's correlation extrapolated from triple and quadruple zeta (both by PySCF), and Psi4's DLPNO-CCSD(T) less its local MP2 in triple zeta, with its normal cut-offs, but for a tight one on pairs and looser ones on triples. The bases are jun-cc-pV(n+d)Z for H, B to F and Al to Cl, cc-pwCVnZ for the d block, and aug-cc-pwCVnZ less its highest diffuse shell for the heavier p block, with core potentials from Cu on. The d block's outer cores and the heavier p block's d shells are correlated, and other cores are frozen. On 14 small reactions of ours, the local approximation was 0.014 eV (0.6% of their mean size) from canonical CCSD(T) on average, and at most 0.04 eV (3%), and bound every complex a little too weakly.", "charges_and_bond_orders": "Charges, Wiberg's bond orders (both in intrinsic atomic orbitals) and frontier levels are ωB97M-V's in SMD. Atoms are numbered by their lines in that point's own structure, and angles are in degrees.", "free_energies": "A free energy adds to each method's energy the zero-point and thermal terms of a rigid rotor and harmonic oscillator, with Grimme's free-rotor entropy for soft modes, at 1 mol/L. Each state is the lowest arrangement that was found for it, with no symmetry number or entropy of conformers, so values are for one bond. Changes of conformer and of hydrogen bonds, the moves of protons away from an intermediate's centre or within the reactants' and products' complexes, and a metal's uptake of water are all taken to be fast.", "barriers_and_rates": "The barrier is the largest rise in free energy along the path, from the separate reactants, their complex, or any intermediate that is reached before that rise's top. B3LYP-D4, with estimated thermal terms, judges which minima off the path are so reached. But where such a minimum seemed deep enough to raise the barrier, and its way in lay within about 30 kJ/mol of that top, ωB97M-V at 25 °C settles it for all methods. Every method's barrier is along the path that is lowest by ωB97M-V, which needn't be its own lowest. Rates are Eyring's, with no tunnelling or recrossing. The continuum is that of pure water at 25 °C at every temperature, which is a rough stand-in for a hot or concentrated bath, and its own entropy is counted in the energy. Bringing molecules together costs a gas's entropy here, so a barrier from the separate reactants probably grows too fast with temperature, by roughly 15 kJ/mol in 100 K, and these rates give no reliable activation energy."}, "known_errors": "These calculations missed their check against measurements, in every method. On 31 measured rates of molecules in water, ωB97M-V's barriers are 13 kJ/mol (17%) off on average, which is over a hundredfold in rate. It orders 49 of 53 clearly different pairs of molecules' rates rightly, but its differences are about as far off as the measured ones are large. Against 19 etch rates of Si, Ge and their compounds, each taken as one site's barrier, it's 27 kJ/mol (30%) off, and orders only 16 of 21 clear pairs rightly, so it doesn't predict selectivities. Its 22 activation energies are 30 kJ/mol (51%) too low on average. No molecule tested an oxidation, fluoride's attack on Si, or any bond of Si or Ge but Si–O, and nothing tested HfO₂, ZrO₂, a low-k film or any III–V compound but AlN. For Si–O bonds, ωB97M-V's barriers are 13 kJ/mol (19%) too high on average for four methylsiloxanes with H₃O⁺ and OH⁻, but 30 (30%) too low against six etch rates of silica. In our own tests, three new searches in place of the one, with an earlier and less thorough way of following them up, moved 102 barriers by 4 kJ/mol (6%) on average, 13 of them by over 10, and by at most 26. Converging and vibrating the structures again in a triple-zeta basis on every atom moved 21 smaller cases' barriers by 1.2 kJ/mol (1.4%) on average, and by at most 4. The forces leave out the grid's response. Adding it, on a finer grid, moved 34 structures' free energies by 0.3 kJ/mol on average (0.4% of a typical barrier), and by at most 3.", "separate_reactants": {"about": "The zero of every level is the cluster alone at 1 mol/L, and the etchant together with its waters at 1 mol/L, each in the continuum.", "cluster": {"centre": "Si6", "centre's_charge": 1.98, "centre's_neighbours": [{"atoms": "Si6–O5", "group": "O(Si), which leaves", "length_ang": 1.624, "bond_order": 0.7, "charge": -1.03, "hydrogen_bonds_accepted": 0}, {"atoms": "Si6–O7", "group": "OH", "length_ang": 1.631, "bond_order": 0.75, "charge": -0.92, "hydrogen_bonds_accepted": 0, "angle_from_the_leaving_atom": 113}, {"atoms": "Si6–O8", "group": "OH", "length_ang": 1.633, "bond_order": 0.75, "charge": -0.92, "hydrogen_bonds_accepted": 0, "angle_from_the_leaving_atom": 106}, {"atoms": "Si6–O9", "group": "OH", "length_ang": 1.634, "bond_order": 0.76, "charge": -0.92, "hydrogen_bonds_accepted": 0, "angle_from_the_leaving_atom": 110}], "highest_filled_eV": -11.518, "lowest_empty_eV": 0.468}, "etchant_with_its_waters": {"molecules": "HF", "highest_filled_eV": -14.328}}, "mechanism": "associative: the centre takes a new group, and the bond breaks afterwards", "lowest_path_found": [{"point": "the reactants' complex", "molecules": "Si₂H₆O₇ + HF", "free_energy_at_25_C_kJ_per_mol": {"ωB97M-V": 4.1, "PBE0-D3(BJ)": -0.4, "r²SCAN-D4": -2.6, "LC-ωPBE-D3(BJ)": 4.5, "CCSD(T)": 6.5, "ωB97M-V in C-PCM": 3.5}, "energy_without_thermal_terms_by_ωB97M-V_kJ_per_mol": -36.1, "centre": "Si6", "centre's_charge": 1.99, "centre's_neighbours": [{"atoms": "Si6–O5", "group": "O(Si), which leaves", "length_ang": 1.612, "bond_order": 0.72, "charge": -1.03, "hydrogen_bonds_accepted": 0}, {"atoms": "Si6–O7", "group": "OH", "length_ang": 1.659, "bond_order": 0.68, "charge": -0.85, "hydrogen_bonds_accepted": 1, "angle_from_the_leaving_atom": 104}, {"atoms": "Si6–O8", "group": "OH", "length_ang": 1.624, "bond_order": 0.77, "charge": -0.91, "hydrogen_bonds_accepted": 0, "angle_from_the_leaving_atom": 114}, {"atoms": "Si6–O9", "group": "OH", "length_ang": 1.623, "bond_order": 0.78, "charge": -0.91, "hydrogen_bonds_accepted": 0, "angle_from_the_leaving_atom": 112}]}, {"point": "saddle 1", "what": "Between the two ends of its descents, Si6–F10 forms and H17 moves from F10 to O7.", "unstable_mode_per_cm": "258i", "that_mode_mostly_changes": ["F10–H17", "Si6–F10"], "free_energy_at_25_C_kJ_per_mol": {"ωB97M-V": 91.4, "PBE0-D3(BJ)": 93.4, "r²SCAN-D4": 84.7, "LC-ωPBE-D3(BJ)": 94.4, "CCSD(T)": 102.6, "ωB97M-V in C-PCM": 100.0}, "energy_without_thermal_terms_by_ωB97M-V_kJ_per_mol": 42.3, "centre": "Si6", "centre's_charge": 1.97, "centre's_neighbours": [{"atoms": "Si6–O5", "group": "O(Si), which leaves", "length_ang": 1.609, "bond_order": 0.76, "charge": -1.02, "hydrogen_bonds_accepted": 0}, {"atoms": "Si6–O7", "group": "OH₂", "length_ang": 1.768, "bond_order": 0.49, "charge": -0.67, "hydrogen_bonds_accepted": 0, "angle_from_the_leaving_atom": 109}, {"atoms": "Si6–O8", "group": "OH", "length_ang": 1.622, "bond_order": 0.8, "charge": -0.89, "hydrogen_bonds_accepted": 0, "angle_from_the_leaving_atom": 122}, {"atoms": "Si6–O9", "group": "OH", "length_ang": 1.639, "bond_order": 0.74, "charge": -0.92, "hydrogen_bonds_accepted": 0, "angle_from_the_leaving_atom": 107}, {"atoms": "Si6–F10", "group": "F", "length_ang": 2.276, "bond_order": 0.19, "charge": -0.7, "hydrogen_bonds_accepted": 1, "angle_from_the_leaving_atom": 86}], "other_changing_bonds": [{"atoms": "F10–H17", "length_ang": 1.748, "bond_order": 0.07}]}, {"point": "intermediate 1", "what": "an adduct", "molecules": "Si₂H₇O₇F", "free_energy_at_25_C_kJ_per_mol": {"ωB97M-V": 3.4, "PBE0-D3(BJ)": 7.2, "r²SCAN-D4": 0.0, "LC-ωPBE-D3(BJ)": 7.7, "CCSD(T)": 8.2, "ωB97M-V in C-PCM": 5.4}, "energy_without_thermal_terms_by_ωB97M-V_kJ_per_mol": -46.4, "centre": "Si6", "centre's_charge": 1.96, "centre's_neighbours": [{"atoms": "Si6–O5", "group": "O(Si), which leaves", "length_ang": 1.643, "bond_order": 0.68, "charge": -1.03, "hydrogen_bonds_accepted": 0}, {"atoms": "Si6–O7", "group": "OH₂", "length_ang": 2.059, "bond_order": 0.29, "charge": -0.7, "hydrogen_bonds_accepted": 0, "angle_from_the_leaving_atom": 88}, {"atoms": "Si6–O8", "group": "OH", "length_ang": 1.651, "bond_order": 0.74, "charge": -0.91, "hydrogen_bonds_accepted": 0, "angle_from_the_leaving_atom": 118}, {"atoms": "Si6–O9", "group": "OH", "length_ang": 1.651, "bond_order": 0.73, "charge": -0.92, "hydrogen_bonds_accepted": 0, "angle_from_the_leaving_atom": 116}, {"atoms": "Si6–F10", "group": "F", "length_ang": 1.673, "bond_order": 0.54, "charge": -0.63, "hydrogen_bonds_accepted": 0, "angle_from_the_leaving_atom": 96}]}, {"point": "saddle 2", "what": "Between the two ends of its descents, Si6–O5 breaks and H13 moves from O7 to O4.", "unstable_mode_per_cm": "96i", "that_mode_mostly_changes": ["O5–Si6"], "free_energy_at_25_C_kJ_per_mol": {"ωB97M-V": 93.6, "PBE0-D3(BJ)": 93.1, "r²SCAN-D4": 85.1, "LC-ωPBE-D3(BJ)": 99.5, "CCSD(T)": 100.3, "ωB97M-V in C-PCM": 100.0}, "energy_without_thermal_terms_by_ωB97M-V_kJ_per_mol": 47.4, "centre": "Si6", "centre's_charge": 2.0, "centre's_neighbours": [{"atoms": "Si6–O5", "group": "O(Si), which leaves", "length_ang": 2.543, "bond_order": 0.12, "charge": -1.11, "hydrogen_bonds_accepted": 0}, {"atoms": "Si6–O7", "group": "OH", "length_ang": 1.66, "bond_order": 0.67, "charge": -0.85, "hydrogen_bonds_accepted": 1, "angle_from_the_leaving_atom": 83}, {"atoms": "Si6–O8", "group": "OH", "length_ang": 1.628, "bond_order": 0.77, "charge": -0.92, "hydrogen_bonds_accepted": 0, "angle_from_the_leaving_atom": 75}, {"atoms": "Si6–O9", "group": "OH", "length_ang": 1.629, "bond_order": 0.77, "charge": -0.92, "hydrogen_bonds_accepted": 0, "angle_from_the_leaving_atom": 76}, {"atoms": "Si6–F10", "group": "F", "length_ang": 1.616, "bond_order": 0.61, "charge": -0.6, "hydrogen_bonds_accepted": 0, "angle_from_the_leaving_atom": 175}], "other_changing_bonds": [{"atoms": "O4–H13", "length_ang": 1.035, "bond_order": 0.62}, {"atoms": "O7–H13", "length_ang": 1.496, "bond_order": 0.18}]}, {"point": "the products' complex", "molecules": "SiH₄O₄ + SiH₃O₃F", "free_energy_at_25_C_kJ_per_mol": {"ωB97M-V": -6.7, "PBE0-D3(BJ)": -9.3, "r²SCAN-D4": -14.3, "LC-ωPBE-D3(BJ)": -2.4, "CCSD(T)": -4.3, "ωB97M-V in C-PCM": -6.8}, "energy_without_thermal_terms_by_ωB97M-V_kJ_per_mol": -55.1, "centre": "Si6", "centre's_charge": 2.01, "centre's_neighbours": [{"atoms": "Si6–O5", "group": "OH(Si), which leaves", "length_ang": 5.46, "bond_order": 0, "charge": -0.91, "hydrogen_bonds_accepted": 0}, {"atoms": "Si6–O7", "group": "OH", "length_ang": 1.622, "bond_order": 0.78, "charge": -0.92, "hydrogen_bonds_accepted": 0}, {"atoms": "Si6–O8", "group": "OH", "length_ang": 1.639, "bond_order": 0.73, "charge": -0.89, "hydrogen_bonds_accepted": 1}, {"atoms": "Si6–O9", "group": "OH", "length_ang": 1.618, "bond_order": 0.78, "charge": -0.92, "hydrogen_bonds_accepted": 0}, {"atoms": "Si6–F10", "group": "F", "length_ang": 1.599, "bond_order": 0.64, "charge": -0.58, "hydrogen_bonds_accepted": 0}]}], "barrier": {"at_25_C_kJ_per_mol": {"ωB97M-V": 93.6, "PBE0-D3(BJ)": 93.9, "r²SCAN-D4": 87.7, "LC-ωPBE-D3(BJ)": 99.5, "CCSD(T)": 102.6, "ωB97M-V in C-PCM": 100.0}, "range_over_the_methods_kJ_per_mol": 14.9, "that_range_as_percent_of_ωB97M-V's_barrier": 16, "by_ωB97M-V_it_runs": "from the separate reactants to saddle 2", "its_parts_by_ωB97M-V_kJ_per_mol": {"energy_in_a_vacuum": 64.3, "the_continuum": -16.9, "zero_point_energy": 12.4, "thermal_enthalpy": -5.2, "minus_T_times_entropy": 39.0}, "the_same_rise_by_the_structures'_B3LYP-D4_kJ_per_mol": 96.6}, "rates": [{"celsius": 25, "barrier_by_ωB97M-V_kJ_per_mol": 93.6, "log10_of_the_rate_per_second_with_1_mol_per_L_of_etchant": {"ωB97M-V": -3.6, "PBE0-D3(BJ)": -3.7, "r²SCAN-D4": -2.6, "LC-ωPBE-D3(BJ)": -4.6, "CCSD(T)": -5.2, "ωB97M-V in C-PCM": -4.7}, "log10_of_the_dilute_rate_constant_from_the_separate_reactants_by_ωB97M-V_L_per_mol_s": -3.6}, {"celsius": 80, "barrier_by_ωB97M-V_kJ_per_mol": 100.8, "log10_of_the_rate_per_second_with_1_mol_per_L_of_etchant": {"ωB97M-V": -2.0, "PBE0-D3(BJ)": -2.0, "r²SCAN-D4": -0.8, "LC-ωPBE-D3(BJ)": -2.9, "CCSD(T)": -3.4, "ωB97M-V in C-PCM": -3.0}}], "net_reaction": {"about": "That bond's reaction with the neutral reagent, between separate molecules in the continuum with no explicit water, each at 1 mol/L but for water, which is pure. Against eight measured equilibria, ωB97M-V's net reactions are 28 kJ/mol (109%) too favourable for the four in which HF replaces a borate's OH, and 6 (47%) off on average for the rest. Against the NBS tables (Wagman et al., J. Phys. Chem. Ref. Data 11, Suppl. 2, 1982), ωB97M-V in SMD hydrates a lone HF 14 kJ/mol (43%) too weakly, and a water 4 kJ/mol (16%) too strongly, which by itself makes the side with HF too high.", "smiles": "F + O[Si](O)(O)O[Si](O)(O)O >> O[Si](O)(O)F + O[Si](O)(O)O", "free_energy_at_25_C_kJ_per_mol": {"ωB97M-V": -34.1, "PBE0-D3(BJ)": -32.7, "r²SCAN-D4": -37.0, "LC-ωPBE-D3(BJ)": -31.2, "CCSD(T)": -33.4, "ωB97M-V in C-PCM": -30.8}, "energy_without_thermal_terms_by_ωB97M-V_kJ_per_mol": -21.6}, "other_saddles_or_held_points": {"about": "These are the structures' own B3LYP-D4 energies, with no thermal terms, above the reactants' complex. None is on the paths above.", "list": [{"between": ["the products' complex", "an adduct"], "is_a_saddle": true, "energy_kJ_per_mol": 41.4, "changing_bonds_ang": ["O–Si 2.19"]}, {"between": ["the products' complex", "an adduct"], "is_a_saddle": true, "energy_kJ_per_mol": 114.8, "changing_bonds_ang": ["O–Si 2.47"]}, {"between": ["the reactants' complex", "an adduct"], "is_a_saddle": true, "energy_kJ_per_mol": 118.0, "changing_bonds_ang": ["O–H 1.03", "Si–F 1.82", "F–H 1.47"]}, {"between": ["intermediate 1", "an adduct"], "is_a_saddle": true, "energy_kJ_per_mol": 118.6, "changing_bonds_ang": ["O–H 1.25", "O–H 1.19"]}, {"between": ["an adduct", "a side reaction's product"], "is_a_saddle": true, "energy_kJ_per_mol": 119.2, "changing_bonds_ang": ["O–H 1.25", "Si–O 1.90", "O–H 1.18"]}]}, "starts_in_the_search": 11754, "series": ["Si–OSi(OH)₃, with OH or F on the centre, in which what changes is the number of F groups on the centre", "Si(OH)–OSi(OH)₃, with OH or OSi(OH)₃ on the centre, in which what changes is the number of OSi(OH)₃ groups on the centre", "Si(OH)₃ bound to another Si through O, in which what changes is the group that leaves", "Si(OH)₃ bound to a glass's dopant through O, in which what changes is the group that leaves", "Si–OSi(OH)₃, with OH or CH₃ on the centre, in which what changes is the number of CH₃ groups on the centre", "M(OH)₃–OM(OH)₃, in which what changes is the element M", "M(OH)₃–OSi(OH)₃, in which what changes is the element M", "Si(OH)₃–OSi(OH)₃ with each etchant"], "structures_ang": {"the separate cluster": ["O -1.557 0.473 2.389", "Si -0.546 -0.387 1.442", "O -1.241 -1.705 0.764", "O 0.661 -0.760 2.476", "O -0.027 0.503 0.187", "Si 0.542 0.548 -1.333", "O -0.601 0.223 -2.450", "O 1.672 -0.627 -1.416", "O 1.112 2.045 -1.658", "H -2.380 0.815 2.008", "H -1.608 -2.391 1.341", "H 1.400 -1.299 2.157", "H -1.300 0.872 -2.620", "H 2.145 -0.771 -2.250", "H 1.728 2.463 -1.038"], "the reactants' complex": ["O -3.054 0.223 0.400", "Si -1.481 0.618 0.562", "O -1.245 2.060 -0.161", "O -1.124 0.602 2.155", "O -0.507 -0.502 -0.100", "Si 0.860 -1.326 -0.321", "O 1.952 -0.155 -0.754", "O 1.352 -2.157 0.986", "O 0.713 -2.477 -1.456", "F 1.438 2.270 -0.867", "H -3.485 0.333 -0.461", "H -0.332 2.298 -0.419", "H -1.584 1.213 2.750", "H 1.688 1.319 -0.840", "H 1.538 -1.686 1.813", "H 0.400 -2.240 -2.342", "H 2.874 -0.394 -0.947"], "saddle 1": ["O -0.400 1.585 -1.708", "Si 0.054 0.035 -1.892", "O 1.518 -0.133 -2.593", "O -0.906 -0.797 -2.916", "O 0.055 -0.660 -0.405", "Si -0.202 -0.576 1.181", "O 1.006 0.491 1.909", "O -1.692 -0.527 1.820", "O 0.335 -1.986 1.822", "F -0.723 1.606 0.801", "H -0.582 1.791 -0.743", "H 2.283 0.293 -2.178", "H -1.864 -0.782 -2.771", "H 1.441 0.309 2.765", "H -2.148 0.317 1.669", "H 1.125 -2.396 1.439", "H 0.700 1.429 1.800"], "intermediate 1": ["O 0.109 1.128 1.760", "Si 1.100 -0.076 1.245", "O 1.121 -1.233 2.391", "O 2.646 0.400 1.025", "O 0.426 -0.575 -0.136", "Si -0.610 -0.289 -1.379", "O -1.844 0.680 -0.045", "O -1.940 -1.259 -1.517", "O -0.539 1.211 -2.067", "F 0.300 -1.075 -2.541", "H 0.271 1.607 2.587", "H 1.784 -1.939 2.346", "H 2.862 0.994 0.290", "H -1.350 1.056 0.723", "H -1.848 -1.976 -2.162", "H 0.029 1.256 -2.851", "H -2.518 0.091 0.332"], "saddle 2": ["O -0.207 0.209 -2.883", "Si 0.401 0.748 -1.465", "O 1.439 1.902 -1.973", "O 1.450 -0.557 -0.886", "O -0.530 0.987 -0.238", "Si -0.904 -0.425 1.843", "O 0.243 -1.399 1.142", "O -0.307 0.983 2.400", "O -2.349 -0.429 1.091", "F -1.241 -1.219 3.210", "H -0.950 -0.414 -2.854", "H 1.906 2.427 -1.305", "H 1.062 -1.037 -0.056", "H 0.431 -2.267 1.537", "H -0.119 1.572 1.643", "H -2.279 0.075 0.258", "H 1.954 -1.158 -1.464"], "the products' complex": ["O -0.066 -1.511 0.957", "Si -0.160 -0.013 1.627", "O 1.217 0.751 1.153", "O -1.402 0.868 1.060", "O -0.303 -0.196 3.235", "Si 0.302 0.133 -2.181", "O 0.596 -1.406 -1.762", "O -1.211 0.603 -1.765", "O 1.329 1.230 -1.582", "F 0.477 0.184 -3.770", "H -0.754 -2.167 1.154", "H 2.076 0.389 1.425", "H -1.494 0.937 0.086", "H 0.405 -1.644 -0.826", "H -1.965 0.041 -2.006", "H 1.434 1.231 -0.604", "H -0.482 0.571 3.801"]}, "run_times": ["search by a learned potential (OrbMol-v2) plus a model of solvation, 2 runs (15 to 17 atoms): 152 to 1,064 s each on 16 vCPUs (AMD EPYC).", "convergence of saddles, with the descents to their ends, by B3LYP-D4 in C-PCM water, in PySCF, 7 runs (17 atoms): 260 to 732 s each on 8 vCPUs (AMD EPYC, Intel Xeon).", "relaxation of the lowest candidates by B3LYP-D4 in C-PCM water, in PySCF, 4 runs (15 to 17 atoms): 176 to 457 s each on 8 vCPUs (AMD EPYC, Intel Xeon).", "vibrations by B3LYP-D4 in C-PCM water, in PySCF, 6 runs (15 to 17 atoms): 172 to 315 s each on 16 vCPUs (AMD EPYC, Intel Xeon).", "def2-TZVPD single points in PySCF, in four functionals in SMD water, and in ωB97M-V also in C-PCM and a vacuum, 14 runs (2 to 17 atoms): 11 to 626 s each on 4 vCPUs (AMD EPYC, Intel Xeon).", "search by a learned potential (OrbMol-v2) plus a model of solvation, 3 runs (2 to 9 atoms): 11 to 208 s each on 4 vCPUs (AMD EPYC).", "relaxation of the lowest candidates by B3LYP-D4 in C-PCM water, in PySCF, 3 runs (2 to 9 atoms): 12 to 61 s each on 4 vCPUs (AMD EPYC).", "vibrations by B3LYP-D4 in C-PCM water, in PySCF, 3 runs (2 to 9 atoms): 7 to 67 s each on 4 vCPUs (AMD EPYC)."]}